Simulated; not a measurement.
{"formula": "Zr2CuGe4", "space_group": "Cmcm", "property": "plasma frequency and Fermi velocity", "method": {"name": "r²SCAN", "program": "The DFT code and BoltzTraP2 26.3.1", "known_error": "In our tests on 28 metals, its plasma frequencies missed the measured ones by 13% in the median and were mostly too high, most of all in the magnets Fe and FeSn, at 1.7 and 2.6 times the measured."}, "notes": ["BoltzTraP2 interpolated the bands from 2729 irreducible k-points. The sums over the Fermi surface are at 300 K, without spin–orbit coupling. The plasma frequency is Drude's, unscreened. All electrons are taken to have one mean free path λ, which isn't calculated. Correlations that make electrons heavier are left out."], "structure": {"cell": {"a": 3.798, "b": 33.625, "c": 3.776}, "sites": [["Zr", "4c", 0, 0.0479, 0.25], ["Zr", "4c", 0, 0.322, 0.25], ["Cu", "4c", 0, 0.7499, 0.25], ["Ge", "4c", 0, 0.2035, 0.25], ["Ge", "4c", 0, 0.4737, 0.25], ["Ge", "4c", 0, 0.6133, 0.25], ["Ge", "4c", 0, 0.8864, 0.25]], "relaxed_in": "r²SCAN", "starting_structure": "a calculated one from the Materials Project"}, "values": {"plasma_frequency_eV": 3.5, "rms_fermi_velocity_1e5_m_per_s": 5.54, "resistivity_times_mean_free_path_1e-16_ohm_m2": 23.6, "lowest_plasma_frequency_eV": 2.25, "highest_plasma_frequency_eV": 4.09, "resistivity_times_mean_free_path_along_best_axis_1e-16_ohm_m2": 17.8, "resistivity_times_mean_free_path_along_worst_axis_1e-16_ohm_m2": 48.9}, "ground_state": {"method": "r²SCAN", "program": "dft", "energy_above_hull_meV_per_atom": 0, "magnetic_order": "none"}, "notes_on_the_results": {"notes": ["The plasma frequency is 4.09 eV along a, 3.87 along c and 2.25 along b, with a root mean square of 3.50.", "The resistivity times λ is 17.8 × 10⁻¹⁶ Ω m² along a, 19.8 along c and 48.9 along b, with a harmonic mean of 23.6."]}, "run_times": {"this_property": ["r²SCAN single point with band energies, 11 runs (14 atoms, 216 k-points): from 12 s (bands at 65 k-points) to 88 s (bands at 1,064 k-points) on 16 vCPUs (AMD EPYC), summing to 6.5 min.", "BoltzTraP2, band interpolation and Boltzmann transport, 5 runs (14 atoms): from 3 s (6 bands, 65 irreducible k-points) to 48 s (7 bands, 2,729 irreducible k-points) on 4 vCPUs (AMD EPYC), summing to 68 s.", "Together these used 1.8 vCPU-hours."]}}